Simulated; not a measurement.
{"material": "amorphous Hf₅₈Ta₃₀Si₁₂ oxide", "nominal_atomic_percent": {"Hf": 18.41, "O": 68.25, "Si": 3.81, "Ta": 9.52}, "how_its_cells_were_made": "The learned potential PET-MAD-S 1.6 cooled 6 melts of about 104 atoms (starting temperature 3900 to 4500 K) at 87 to 99 K/ps, with its pressure corrected to DFT's, to 45% of their starting temperature, and then to 300 K in a few ps. VASP, in r²SCAN+rVV10 without spin, then relaxed each glass's atoms and volume at 0 K. Springs kept the hot anions from pairing. So fast a quench leaves more disorder than a real glass has, and the composition may really crystallise or unmix.", "cell": "Number 2 of 6. One cell's values scatter about the glass's.", "atoms_in_the_cell": {"Hf": 19, "O": 71, "Si": 4, "Ta": 10}, "structure": {"method": "A learned potential's quench, last relaxed in r²SCAN+rVV10 by our DFT code.", "cubic_cell_side_angstrom": 10.914, "positions_angstrom": {"Hf": [[7.7, 4.72, 6.41], [3.18, 7.29, 2.25], [0.6, 9.28, 4.48], [6.27, 1.04, 6.67], [0.48, 2.73, 5.75], [3.46, 2.41, 0.14], [7.94, 8.96, 2.66], [3.39, 9.44, 10.25], [5.4, 3.57, 8.54], [5.93, 0.67, 9.91], [5.16, 8.71, 5.25], [3.1, 6.19, 9.91], [4.29, 5.95, 6.37], [6.57, 5.9, 10.7], [0.54, 8.79, 8.34], [8.42, 8.48, 5.83], [0.22, 0.85, 10.28], [0.53, 1.59, 2.62], [9.24, 0.41, 7.69]], "O": [[1.57, 2.08, 10.53], [2.24, 8.0, 9.22], [3.72, 3.52, 1.73], [6.06, 7.19, 9.23], [4.6, 5.89, 2.78], [4.86, 0.55, 3.16], [4.82, 5.12, 9.92], [6.82, 2.92, 7.04], [2.07, 5.47, 2.52], [6.94, 9.18, 4.46], [9.72, 1.99, 9.16], [7.29, 4.4, 9.52], [0.1, 10.78, 8.53], [6.83, 1.58, 4.67], [10.15, 7.3, 8.56], [3.92, 7.9, 6.57], [2.97, 9.31, 1.41], [10.36, 4.39, 5.12], [2.1, 4.86, 10.87], [0.88, 10.36, 2.59], [10.15, 0.92, 1.11], [2.79, 5.61, 7.96], [3.29, 3.24, 9.13], [5.68, 6.72, 4.96], [2.46, 10.43, 4.56], [1.27, 7.18, 0.79], [9.61, 1.8, 6.25], [7.75, 4.92, 4.32], [8.42, 6.76, 10.64], [1.45, 8.1, 3.12], [9.47, 9.72, 4.34], [8.03, 8.91, 9.22], [9.76, 8.68, 1.91], [10.42, 4.88, 10.42], [8.22, 7.24, 3.72], [1.38, 9.29, 6.45], [9.17, 4.3, 7.72], [4.01, 3.79, 6.88], [4.68, 10.67, 6.05], [5.39, 9.61, 9.34], [6.55, 2.35, 2.22], [4.13, 8.7, 3.5], [0.01, 0.84, 4.48], [10.32, 8.85, 10.4], [6.54, 7.71, 1.92], [1.69, 2.96, 4.04], [4.0, 7.45, 0.29], [4.1, 0.39, 10.88], [8.53, 6.53, 6.21], [4.72, 3.06, 4.12], [10.26, 5.8, 2.54], [1.93, 1.32, 6.48], [7.37, 0.54, 8.39], [7.43, 0.43, 0.31], [8.59, 3.09, 0.37], [0.46, 3.4, 1.72], [7.98, 10.87, 6.06], [1.19, 3.63, 7.34], [2.86, 10.38, 8.47], [3.15, 5.33, 4.9], [6.88, 5.1, 1.64], [10.54, 7.5, 4.98], [1.38, 10.13, 10.76], [5.47, 2.55, 10.4], [6.02, 5.3, 7.26], [9.73, 9.39, 7.05], [5.03, 1.47, 8.17], [9.27, 2.18, 3.19], [8.0, 0.08, 2.83], [2.5, 1.23, 2.03], [6.65, 8.69, 7.03]], "Si": [[2.68, 3.95, 7.82], [9.17, 7.84, 9.75], [6.51, 8.59, 8.67], [5.71, 1.93, 3.52]], "Ta": [[2.79, 10.66, 6.65], [3.21, 10.57, 2.84], [9.67, 5.94, 4.31], [8.19, 1.7, 1.49], [9.17, 3.83, 9.52], [8.88, 0.72, 4.47], [6.51, 6.14, 3.11], [3.16, 4.11, 3.45], [0.56, 8.9, 1.22], [0.59, 5.12, 1.14]]}}, "density": {"method": "The volume that VASP's r²SCAN+rVV10 gave after the learned potential's quench.", "known_error": "It was 4% from the measured density (root mean square) in 45 oxide glasses and dense films.", "g_per_cm3": 8.24}, "thermal_conductivity": {"method": "Calculated by the harmonic theory of Allen and Feldman, in r²SCAN+rVV10 without spin, by our plane-wave PAW DFT code. That relaxed the cell's atoms again at its volume, to 0.003 eV/Å, and found its force constants by perturbation theory, at 500 eV and Γ. They were interpolated to 4×4×4 wavevectors, with the long-ranged forces of the Born charges. A mode's diffusivity sums its couplings to the others by the heat flux, and we gave that sum's delta function a Gaussian's standard deviation of 1.1 meV, which is four spacings of the lower half of the modes. The modes have Bose–Einstein statistics, and the structure is frozen at every temperature. Anharmonicity, the long free paths of sound waves, any electrons' heat and a film's interfaces are left out.", "known_error": "It usually reads low, and it failed its check on films. For about 55 bulk oxide glasses at room temperature, it gave a median 0.8 of the measured value, and 0.65 to 1.1 for eight in ten. About a quarter of those were measured as diffusivities, which we multiplied by our own heat capacities. For 19 oxide and nitride films the median was 0.8 too, but that range was 0.5 to 1.6, and it predicted the changes between one laboratory's films no better than assuming none. In–Zn and In–Ga–Zn oxides read 0.45 to 0.75, and no oxide of Hf or Zr could be checked. Other temperatures are nearly unchecked, and the cold values can be much lower still, as Si₃N₄'s was at 100 K.", "at_300_k_w_per_m_k": 0.737, "along_x_y_and_z_at_300_k_w_per_m_k": [0.72, 0.731, 0.76], "by_temperature_w_per_m_k": {"100 K": 0.378, "150 K": 0.509, "200 K": 0.608, "250 K": 0.682, "300 K": 0.737, "400 K": 0.808, "500 K": 0.849, "600 K": 0.874}}, "dielectric_response": {"method": "Perturbation theory in r²SCAN+rVV10 by our DFT code, on a shifted 2×2×2 mesh, with the ions' part from the harmonic modes at Γ. One soft mode can dominate that part in a cell.", "known_error": "These weren't themselves checked against measurements. In 356 oxide cells both constants were a median 2% above those of a method in VASP, whose static constant erred by about 25% against measured oxides. That one was 1.6 to 1.8 times too high for five of nine films with much La or Zr, and only 0.4 to 0.6 of the four highest measured constants, those of Nb₂O₅, SrTa₂O₆, LaLuO₃ and a bismuth borate.", "electronic_dielectric_constant": 4.19, "static_dielectric_constant": 17.2, "mean_born_charges_e": {"Hf": 5.03, "O": -2.39, "Si": 3.65, "Ta": 5.95}}, "run_times": ["r²SCAN+rVV10 relaxation, perturbation theory with a field and Allen–Feldman sums in our DFT code (104 atoms): 827 s on 16 vCPUs (AMD EPYC)."]}